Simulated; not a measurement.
{"formula": "CsTmZnSe3", "space_group": "Cmcm", "property": "point defect", "of": {"defect": "Ba on Cs's site"}, "method": {"name": "r²SCAN+rVV10 supercell at one k-point, searched from several starting structures in PBEsol, corrected for its size, and set against HSE06's band edges", "program": "VASP 6.6.1, with our DFT code for the band edges and the permittivity, and pydefect 0.10.1 for the correction"}, "notes": ["Charges from +1 to −1 were calculated, in a supercell of 48 atoms whose images lie 10.0 Å apart. There, at one mean-value k-point, away from Γ, VASP relaxed eleven defect structures with PBEsol, and then, with r²SCAN+rVV10, the best at each charge that the defect held. A relaxation stops, often at its first step in the second functional, once it is predicted to gain under 4 meV more in the first or 8 meV in the second, and that gain is counted. One that runs out of steps may have up to 50 meV left. The size correction (after Kumagai and Oba) uses a static permittivity of 6.7 to 12.2 by axis.", "The competing phases have Tm only as trivalent, so a real phase with another valence could raise the defect's least cost.", "This Ba has its usual valence at a charge of +1, so at −1 the last electrons may be trapped on the host's atoms beside it. Only the nearest neighbours are listed, so longer bonds may be left out. HSE06 often makes so wide a gap too narrow, by a few tenths of an eV or, in the widest, by over 2 eV, so levels may lie further from one edge or both than is given, and one just inside the true gap may be missed. The edges' error also passes into the formation energies of charged states, and of those with a shallow or localised carrier.", "The remaining notes are on the crystal's structure and ground state.", "Tm is calculated as trivalent, with its 4f electrons held in the core, so their moment and levels are left out. Its PAW file is pslibrary's, regenerated with an added f projector that was set by agreement with VASP.", "Tm's empty 4f level may really lie below the conduction band, and narrow the gap.", "The gap in r²SCAN+rVV10 is usually too narrow, unless a real 4f level lies inside it."], "values": {"host_band_gap_eV": 3.07, "stable_charges": [1, -1], "transition_levels": [{"charges": "+1/-1", "above_valence_band_eV": 2.73, "below_conduction_band_eV": 0.33}], "formation_energy_with_fermi_level_at_valence_band_top_eV": {"+1": -0.98, "-1": 4.49}, "formation_energy_with_fermi_level_in_mid_gap_eV": 0.55, "growth_for_these_energies": {"favours_the_defect": "most", "chemical_potentials_from_elements_at_0_K_eV": {"Ba": -3.18, "Cs": -1.82}, "in_equilibrium_with": ["elemental Zn", "solid ZnSe from the Materials Project", "solid BaTm₂Se₄ from the Materials Project", "solid Ba₂ZnSe₃ from the Materials Project"]}}, "structure": {"cell": {"a": 4.08, "b": 15.806, "c": 10.761}, "sites": [["Cs", "4c", 0, 0.2583, 0.25], ["Tm", "4a", 0, 0, 0], ["Zn", "4c", 0, 0.5407, 0.25], ["Se", "4c", 0, 0.946, 0.25], ["Se", "8f", 0, 0.3822, 0.5556]], "relaxed_in": "r²SCAN+rVV10", "starting_structure": "a measured one from the Crystallography Open Database"}, "ground_state": {"method": "r²SCAN+rVV10", "program": "our DFT code", "energy_above_hull_meV_per_atom": 0, "magnetic_order_without_4f_moments": "none"}, "notes_on_the_results": {"notes": ["Aligned by the mean electrostatic potential, HSE06's valence-band top lies 0.29 eV below r²SCAN+rVV10's, and its conduction-band bottom 0.19 eV above r²SCAN+rVV10's, whose gap is 2.59 eV with the supercell's settings. The 4f electrons of Tm are held in the core, so any band edge, level or trapping that they would bring is left out. Unless it is said below, a deep level stays put while those edges move, so its depth changes by that edge's shift.", "The level (+1/−1) takes more than one electron at once (negative U), and there the charge 0 lies 0.26 eV higher by a hydrogen-like estimate.", "At a charge of +1, it has 8 Se at 3.46 to 3.88 Å, 2 Zn at 3.87 to 3.94 Å and 2 Cs at 4.22 Å, where Cs had 8 Se at 3.60 to 3.83 Å, 2 Zn at 4.00 Å and 2 Cs at 4.08 Å. At a charge of −1, it has 5 Se at 3.12 to 3.40 Å, 2 Zn at 3.66 Å and 1 Cs at 4.16 Å, where Cs had 8 Se at 3.60 to 3.83 Å, 2 Zn at 4.00 Å and 2 Cs at 4.08 Å (of which 1 Cs is now 4.29 Å away and 3 Se are now 3.95 to 4.12 Å away), and lies 0.5 Å off the site, and one Se atom has moved 0.9 Å towards the defect's site.", "At a charge of −1 the extra electrons spread widely from each of the search's usual starting structures that settled in PBEsol, whose conduction band lies too low. So four distorted starting structures were relaxed again at a k-point where that band lies 0.46 eV higher. The lowest structure that kept those electrons localised was relaxed in r²SCAN+rVV10 at the usual k-point, and kept them there too.", "With the Fermi level less than 0.98 eV above the valence-band top its energy is below zero, so it would form until it had pushed the Fermi level back."], "on_the_method": {"known_error": "Twenty donors' levels were 0.15 eV from measured ones on average, but the seven deeper than 0.1 eV were 0.4 off and the worst 1.4; formation energies were 0.5 eV off for Schottky and Frenkel pairs, nearly all in halides, and a like calculation of neutral oxygen vacancies was 0.8 eV off."}}, "run_times": {"this_property": ["Our DFT code, r²SCAN single point, 2 runs (12 atoms): 14 s (48 k-points) and 20 s (120 k-points) on 4 vCPUs (Intel Xeon).", "Our DFT code, r²SCAN single point with band energies (12 atoms, 48 k-points, bands at 52 k-points): 13 s on 16 vCPUs (Intel Xeon).", "Our DFT code, r²SCAN single point with band energies, 2 runs (12 atoms): 13 s (48 k-points, bands at 8 k-points) and 27 s (81 k-points, bands at 4 k-points) on 4 vCPUs (Intel Xeon).", "Our DFT code, HSE06 single point with band energies (12 atoms, 48 k-points, bands at 1 k-point): 2.8 min on 16 vCPUs (Intel Xeon).", "Our DFT code, r²SCAN DFPT Γ-point phonons, permittivity and Born charges with their ground state (12 atoms, 81 k-points, 768-point k-mesh for the field's response in a reduced basis): 26 min on 16 vCPUs (Intel Xeon).", "pydefect, finite-size charge corrections, 11 runs: 2 to 3 s each on 4 vCPUs, summing to 27 s.", "Its runs, timed or not, include those on the perfect crystal, and any on an element, but not those behind its hull of competing phases."]}}